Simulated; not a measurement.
{"formula": "Y3MgCu8", "space_group": "R3m", "property": "orbital make-up of the electronic states", "method": {"name": "r²SCAN, with Löwdin's projections of the states", "program": "our DFT code", "known_error": "In our tests on 61 crystals, our DFT code and VASP agreed within 0.05 eV on a centre and 1 point on a share nine times in ten, but another choice of orbitals often changes a share by 10 to 60% of itself, and typically moves a centre by 0.1 eV, or by 0.3 for an early metal's d and 0.7 for a metal's p."}, "notes": ["Our DFT code projects the states on free atoms' orbitals, made orthogonal by Löwdin's method, and our own script averages over energy, so counts and shares are approximate.", "A shell's centre is the mean energy of the middle 80% of its filled states, over all its element's atoms, and its marks are the means around their 10% and 90% points. Its count includes its share of the bonds, so a formally empty shell has one too.", "Energies are from the Fermi level, and states are counted down to −12 eV, or −17 for Y 4d. A shell may have gaps between its marks, so its centre is a mean and needn't be a level. Weight in a distant band can pull a mark far out, and the centre too.", "Densities of states are of both spins, and are converged to about 5%, except beside narrow peaks and in dips. Those at the Fermi level are averaged over about 0.1 eV, so beside a steep edge they take in its tail.", "The rest of the states lies in shells that aren't named, such as most elements' outer s, or in no orbital, as between the atoms. Most metals' empty p shells aren't projected on, so their neighbours' counts and shares take in part of that weight.", "The d shell of Y is wide enough to take in part of the neighbours' states, so its weight in the filled states and at the Fermi level can be too high."], "values": {"filled_shells": {"Y 4d": {"electrons_per_atom": 2.5, "centre_eV": -2.32, "lower_mark_eV": -4.9, "upper_mark_eV": -0.2}, "Cu 3d": {"electrons_per_atom": 9.7, "centre_eV": -3.19, "lower_mark_eV": -4.1, "upper_mark_eV": -2.2}}, "states_at_the_fermi_level_per_eV_per_atom": 0.61, "mean_states_per_eV_per_atom_in_ranges_from_the_fermi_level": {"−1.5 to 0 eV": 0.47, "−0.3 to 0 eV": 0.6, "0 to 0.3 eV": 0.51, "0 to 1.5 eV": 0.6}, "shares_at_the_fermi_level_percent": {"Y 4d": 47, "Cu 3d": 17, "the rest": 36}, "states_at_the_fermi_level_per_eV_per_atom_of_its_element": {"Y 4d": 1.13, "Cu 3d": 0.16}}, "structure": {"cell": {"a": 5.144, "c": 25.335}, "sites": [["Y", "3a", 0, 0, 0], ["Y", "3a", 0, 0, 0.1258], ["Y", "3a", 0, 0, 0.5113], ["Mg", "3a", 0, 0, 0.6339], ["Cu", "3a", 0, 0, 0.3165], ["Cu", "3a", 0, 0, 0.8186], ["Cu", "9b", 0.1672, 0.8328, 0.4], ["Cu", "9b", 0.1699, 0.8301, 0.9017]], "relaxed_in": "r²SCAN", "starting_structure": "a calculated one from the Alexandria database"}, "ground_state": {"method": "r²SCAN", "program": "our DFT code", "energy_above_hull_meV_per_atom": 62, "magnetic_order": "none"}, "notes_on_the_results": {"notes": ["Within 1.5 eV of the Fermi level the density of states, per eV and atom and averaged over about 0.1 eV, is highest (0.84) at +1.15 eV. Within 1.5 eV of the Fermi level it is lowest (0.28) at −1.25 eV."]}, "run_times": {"this_property": ["Our DFT code, r²SCAN single point with density of states (12 atoms, 8×8×8 k-mesh, 15×15×15 k-mesh for the density of states): 57 s on 16 vCPUs (AMD EPYC)."]}}